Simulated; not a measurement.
{"formula": "Y2Fe2B2C", "space_group": "C2/m", "property": "surface energy and work function", "of": {"face": "(2 0 -1)", "termination": "B, with Fe at 0.31 Å beneath it as cut"}, "method": {"name": "r²SCAN on a slab", "program": "dft", "known_error": "In our r²SCAN tests on four faces of Fe and Ni, work functions were 0.25 to 1.0 eV too low, and Fe's mean surface energy matched measurement; other magnets' are untested."}, "notes": ["The slab was started in the crystal's magnetic order, and no other was tried at the face.", "The surface stress is rough: in our test on one face of a metal, it went from 0.8 to 1.9 N/m with the mesh and the thickness.", "The moments are sizes, for each element's outermost atoms, however deep those lie. Each is within a sphere whose radius is about 0.4 of its atom's shortest bond, so a change in that bond at the face changes the value by that alone.", "The slab is bare and stoichiometric. A learned potential (PET-OMat) chose its cut and starting positions, from which r²SCAN relaxed it. A reconstruction may have been missed, and no other thickness was tried.", "The remaining notes are on the crystal's structure and ground state.", "r²SCAN puts the magnetic metals Cr, Fe and Co too low in energy beside many of their compounds, so one that has been made can seem unstable, most of all where that element is among its competing phases."], "caution": "The crystal's structure or ground state is in some doubt; see the notes after the results.", "values": {"surface_energy_J_per_m2": 2.08, "work_function_eV": 4.69, "tensile_surface_stress_averaged_over_directions_N_per_m": 0.5, "outer_atoms_move_out_from_slab_middle_A": {"B": -0.16}, "moment_within_spheres_of_topmost_atoms_μB": {"Fe": 1.44}, "their_moment_within_spheres_in_the_crystal_μB": {"Fe": 0.63}}, "structure": {"cell": {"a": 10.178, "b": 3.564, "c": 6.401, "beta": 126.37}, "sites": [["Y", "4i", 0.4385, 0, 0.6866], ["Fe", "4i", 0.2029, 0, 0.0931], ["B", "4i", 0.1962, 0, 0.7683], ["C", "2a", 0, 0, 0]], "relaxed_in": "r²SCAN", "starting_structure": "a calculated one, made by putting other elements into a structure from the Materials Project or the Crystallography Open Database and relaxing it with the learned potential PET-OMat", "slab": {"atoms": 28, "thickness_A": 19.7, "surface_cell": {"a": 3.56, "b": 5.6, "gamma": 108.5}}}, "ground_state": {"method": "r²SCAN", "program": "dft", "energy_above_hull_meV_per_atom": 45, "magnetic_order": "antiferromagnetic"}, "notes_on_the_results": {"notes": ["The cut breaks 21.1 Y–B (2.95 Å), 10.6 Fe–B (2.04 Å), 10.6 Fe–Fe (2.62 Å), 10.6 Y–Fe (3.03 Å) and 5.3 Y–Y (3.29 Å) bonds per nm², for the two new faces together.", "The remaining notes are on the crystal's structure and ground state.", "DFT often gives a metal weak moments that the real one lacks, so this one's may not be real."]}, "run_times": {"this_property": ["The learned potential PET-OMat, first guess at the structure, which DFT may not use (14 atoms): 7 s on 4 vCPUs (AMD EPYC).", "The learned potential PET-OMat, screening and relaxations of candidate slabs, 3 runs (at most 96 atoms): from 34 s (1 face) to 4.8 min (14 faces) on 16 vCPUs, summing to 6.5 min.", "r²SCAN relaxation in a fixed cell, 3 runs (spin-polarised, cell with vacuum): from 64 s (28 atoms, 121 k-points, 5 steps) to 8.3 min (42 atoms, 33 k-points, 6 steps) on 16 vCPUs, summing to 12 min.", "r²SCAN single point, 6 runs (spin-polarised): from 56 s (14 atoms, 1,792 k-points) to 7.5 min (42 atoms, 80 k-points, cell with vacuum) on 16 vCPUs, summing to 18 min.", "Together these used 9.6 vCPU-hours.", "These runs were for 3 cuts of its faces together."]}}